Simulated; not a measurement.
{"formula": "CaNiBi2", "space_group": "P4/nmm", "property": "relaxed structure and formation energy", "method": {"name": "r²SCAN+rVV10", "program": "dft"}, "notes": ["A learned potential took the relaxation's first steps, and DFT finished it. No distortion of lower symmetry was looked for, except any that an order of spins or orbitals brings, so the crystal may be unstable against one.", "The values with spin–orbit coupling rest on a further run, with no atom moved. All the others leave it out. In our tests on four compounds of Pb, formation energies lay 0.12 eV per atom below measured enthalpies on average without the coupling, and 0.03 below with it.", "The hull is built from a list of measured and predicted phases of these elements, in the same method. Most of those were relaxed by a learned potential and then loosely by DFT, which in a few left the potential's cell as it was.", "In our tests the cohesive energies of 22 transition metals missed by 0.4 eV per atom on average, and a compound carries its elements' errors in proportion.", "Without spin–orbit coupling, which lowers free atoms of Tl, Pb, Bi and Po, the cohesive energy is too high.", "The states at the Fermi level are averaged over about 0.1 eV.", "A label such as Bi1 counts that element's sites, in the structure's order.", "The formation energy is relative to fcc Ca, ferromagnetic fcc Ni and rhombohedral Bi.", "Our list of phases has no other structure of this formula, so none was compared."], "values": {"formation_energy_eV_per_atom": -0.421, "energy_above_hull_meV_per_atom": 60, "cohesive_energy_eV_per_atom": 3.48, "band_gap_eV": 0.0, "states_at_fermi_level_per_eV_per_atom": 0.58, "unenhanced_sommerfeld_coefficient_mJ_per_K2_per_mol_of_atoms": 1.36, "density_g_per_cm3": 8.68, "volume_Å3_per_atom": 24.72, "magnetic_order": "none", "formation_energy_with_spin_orbit_eV_per_atom": -0.4, "band_gap_with_spin_orbit_eV": 0.0, "states_at_fermi_level_with_spin_orbit_per_eV_per_atom": 0.62, "dimensions_of_bonding": 3, "is_polar": false, "nearest_neighbours_Å": {"Ni–Bi": 2.62, "Bi–Bi": 3.19, "Ca–Ni": 3.22}, "neighbours": {"Ca": "4 Ni at 3.22 Å and 8 Bi (4 at 3.34 and 4 at 3.41 Å) [1 more Bi at 3.63 Å]", "Ni": "4 Bi at 2.62 Å, 4 Ni at 3.19 Å and 4 Ca at 3.22 Å", "Bi1": "4 Bi at 3.19 Å and 4 Ca at 3.41 Å", "Bi2": "4 Ni at 2.62 Å and 4 Ca at 3.34 Å [1 more Ca at 3.63 Å]"}, "lowest_mixture_of_other_formulas": [{"formula": "CaBi2", "space_group": "Cmcm", "share_of_atoms": 0.75, "formation_energy_eV_per_atom": -0.641, "structure_is_from": "the Materials Project"}, {"formula": "Ni", "share_of_atoms": 0.25}], "energy_above_that_mixture_meV_per_atom": 60}, "structure": {"origin_choice": 2, "cell": {"a": 4.514, "c": 9.708}, "sites": [["Ca", "2c", 0.25, 0.25, 0.2369], ["Ni", "2a", 0.75, 0.25, 0], ["Bi", "2b", 0.75, 0.25, 0.5], ["Bi", "2c", 0.25, 0.25, 0.8635]], "relaxed_in": "r²SCAN+rVV10", "before_relaxation": {"source": "a calculated one from the Alexandria database", "space_group": "P4/nmm", "origin_choice": 2, "cell": {"a": 4.569, "c": 9.773}, "sites": [["Ca", "2c", 0.25, 0.25, 0.2317], ["Ni", "2a", 0.75, 0.25, 0], ["Bi", "2b", 0.75, 0.25, 0.5], ["Bi", "2c", 0.25, 0.25, 0.8587]]}}, "notes_on_the_results": {"notes": ["The relaxed crystal is itself among the listed phases, one built by analogy.", "No lower state came from starting with parallel or opposed spins."], "on_the_method": {"known_error": "On compounds with a large volume per atom in our tests, it missed measured formation enthalpies by 0.06 eV per atom and volumes by 1.7% on average. Its competing phases and elements may have used any of our builds. Put on one zero, their energies agreed within 0.13 meV per atom in nine of ten, but about one magnetic run in fifty ended in another state."}}, "run_times": {"relaxation_and_ground_state": ["The learned potential PET-OMat, first guess at the structure, which DFT may not use (8 atoms): 8 s on 4 vCPUs (AMD EPYC).", "r²SCAN+rVV10 single point, 9 runs (8 atoms): from 9 s (192 k-points, light settings) to 25 s (192 k-points, spin-polarised, light settings) on 4 vCPUs (AMD EPYC), summing to 2.1 min.", "r²SCAN+rVV10 single point, 3 runs (16 atoms, spin-polarised, light settings): from 11 s (98 k-points) to 18 s (96 k-points) on 16 vCPUs (AMD EPYC), summing to 43 s.", "r²SCAN+rVV10 relaxation, 2 runs (8 atoms, 4 steps): 7 s (192 k-points) and 14 s (432 k-points) on 16 vCPUs (AMD EPYC).", "r²SCAN+rVV10 single point with band energies (8 atoms, 216 k-points, bands at 115 k-points): 13 s on 16 vCPUs (AMD EPYC).", "r²SCAN+rVV10 single point with density of states (8 atoms, 147 k-points, 1,176-point k-mesh for the density of states): 9 s on 16 vCPUs (AMD EPYC).", "r²SCAN+rVV10+SOC single point with density of states (8 atoms, 147 k-points, 1,176-point k-mesh for the density of states): 29 s on 16 vCPUs (AMD EPYC).", "Together these used 40 vCPU-minutes."]}}